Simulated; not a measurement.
{"material": "amorphous Al₀.₆Sm₀.₄O₁.₅ on GaN", "family": "amorphous insulators on GaN and silicon carbide", "design": {"channel": "GaN", "host": "Al", "guest": "Sm", "share": 0.4, "nitrogen": 0}, "what": "one periodic stack of amorphous Al₀.₆Sm₀.₄O₁.₅ and GaN(0001), with two interfaces", "formula": "Al29Ga120Sm19H18N120O81", "method": "Quenched from the melt with the learned potential PET-MAD, and partly relaxed in r²SCAN (our DFT code) with the channel's inner planes held. The barriers use this stack's line-up, HSE06 edges for the channel, and dielectric-dependent PBE0 edges for the vibrating glass. The channel is two mirrored halves, whose backs are capped with hydrogen and face each other across a gap.", "check_against_measurements": {"summary": "Barriers for holes were compared with 18 photoemission values from three groups, mostly of simple oxides on GaN. A change of insulator within one group's values was 0.63 eV off, against 1.03 eV for predicting no change, but among the metal oxides alone it was hardly better than predicting no change. Barriers for electrons failed the same check (1.6 eV off, no better than no change), and oxynitrides, the interface's own dipole and the other properties are unchecked.", "properties": {"barrier for holes": {"bar": "missed, with an error in a change of 0.63 eV, where 0.5 was allowed and predicting no change gives 1.03", "least_change_taken_as_resolved": "0.65 eV"}}, "failed": {"barrier for electrons": "an error in a change of 1.63 eV, against a bar of 0.50 and 1.60 for predicting no change"}}, "known_limit": "Against 12 measured cases on GaN and SiC, ten of this method's conduction edges were within about 0.8 eV, as often high as low. MgO's was about 3 eV too low, and that of an oxide of Al and Ti 1.5 eV too high. So a change in the barrier for electrons between insulators was no better than predicting none. Where our DFT code holds a lanthanide's 4f shell in the core, it uses pslibrary's PAW files with an added f projector. That projector was set by agreement with VASP, so a repeat in VASP isn't wholly independent.", "caveats": ["The learned potential treated Sm as Y. DFT has Sm with its 4f shell in the core, so the edges leave out any 4f levels.", "By our own rule, a cell is partly crystallised if its cations' strongest Bragg peak is over half a perfect crystal's. Glassy ones have 0.15 to 0.4 of it, and some lie between.", "The hybrid's gaps of these glasses can miss those of real films by about 2 eV either way. Silica's is 9.9 eV against a measured 8.9 (Afanas'ev and Stesmans, 2000), and MgO's barriers on GaN are 2.3 eV for holes and 0.1 for electrons, against a measured 1.2 and 2.8 (Supardan and colleagues, 2019)."], "against_photoemission": "This very pair wasn't compared. In the check's Al₂O₃ on GaN, the insulator's conduction edge over the channel's valence edge is 0.13 eV above the median of 3 series of measurements (whose values span 0.8 eV), and the barrier for holes is within 0.1 eV of the median of 2 series of measurements (whose values span 0.8 eV). In the check's Al₀.₆₄Ti₀.₃₆O₁.₆₈ on GaN, the insulator's conduction edge over the channel's valence edge is 1.55 eV above one group's measured value, and the barrier for holes is 0.66 eV above one group's measured value. This design may miss by another amount.", "quench_ps": 13.8, "partly_crystallised": false, "strongest_bragg_peak_of_the_cations": 0.185, "barriers_ev": {"electrons": 2.723, "holes": 0.315}, "r2scan_gap_at_one_k_point_ev": 1.62, "largest_force_left_ev_angstrom": 1.124, "structure_from_learned_potential": {"lattice_angstrom": [[9.567, 5.524, 0.0], [-9.567, 5.524, 0.0], [0.0, 0.0, 46.704]], "sites_fractional": [["Ga", 0.9996, 0.4991, 0.6001], ["Ga", 0.1672, 0.8358, 0.6017], ["Ga", 0.9982, 0.0021, 0.5986], ["Ga", 0.1714, 0.3445, 0.598], ["Ga", 0.338, 0.6747, 0.6006], ["Ga", 0.3281, 0.1731, 0.6043], ["Ga", 0.5053, 0.5074, 0.5977], ["Ga", 0.6748, 0.8402, 0.5994], ["Ga", 0.5034, 0.9982, 0.6018], ["Ga", 0.6647, 0.3333, 0.6001], ["Ga", 0.8324, 0.6665, 0.6022], ["Ga", 0.8423, 0.1735, 0.6028], ["N", 0.1682, 0.6683, 0.588], ["N", 0.3373, 0.0079, 0.5895], ["N", 0.1682, 0.1728, 0.5876], ["N", 0.3393, 0.5099, 0.5853], ["N", 0.5039, 0.8361, 0.5866], ["N", 0.4966, 0.333, 0.5878], ["N", 0.6731, 0.6734, 0.5863], ["N", 0.8355, 0.0079, 0.5857], ["N", 0.6704, 0.1671, 0.5887], ["N", 0.8327, 0.5005, 0.5868], ["N", 0.9994, 0.8328, 0.5872], ["N", 0.001, 0.3358, 0.5859], ["Ga", 0.1669, 0.6668, 0.5455], ["Ga", 0.3341, 0.0017, 0.5464], ["Ga", 0.1677, 0.1674, 0.5452], ["Ga", 0.3342, 0.5019, 0.5442], ["Ga", 0.5004, 0.8336, 0.5449], ["Ga", 0.4989, 0.3321, 0.5454], ["Ga", 0.6686, 0.6682, 0.5447], ["Ga", 0.8336, 0.0017, 0.5447], ["Ga", 0.6678, 0.1663, 0.546], ["Ga", 0.8333, 0.5004, 0.5452], ["Ga", 0.9995, 0.8323, 0.5454], ["Ga", 0.999, 0.3329, 0.5447], ["N", 0.0, 0.5, 0.5314], ["N", 0.1667, 0.8333, 0.5314], ["N", 0.0, 0.0, 0.5314], ["N", 0.1667, 0.3333, 0.5314], ["N", 0.3333, 0.6667, 0.5314], ["N", 0.3333, 0.1667, 0.5314], ["N", 0.5, 0.5, 0.5314], ["N", 0.6667, 0.8333, 0.5314], ["N", 0.5, 0.0, 0.5314], ["N", 0.6667, 0.3333, 0.5314], ["N", 0.8333, 0.6667, 0.5314], ["N", 0.8333, 0.1667, 0.5314], ["Ga", 0.0, 0.5, 0.4895], ["Ga", 0.1667, 0.8333, 0.4895], ["Ga", 0.0, 0.0, 0.4895], ["Ga", 0.1667, 0.3333, 0.4895], ["Ga", 0.3333, 0.6667, 0.4895], ["Ga", 0.3333, 0.1667, 0.4895], ["Ga", 0.5, 0.5, 0.4895], ["Ga", 0.6667, 0.8333, 0.4895], ["Ga", 0.5, 0.0, 0.4895], ["Ga", 0.6667, 0.3333, 0.4895], ["Ga", 0.8333, 0.6667, 0.4895], ["Ga", 0.8333, 0.1667, 0.4895], ["N", 0.1667, 0.6667, 0.4758], ["N", 0.3333, 1.0, 0.4758], ["N", 0.1667, 0.1667, 0.4758], ["N", 0.3333, 0.5, 0.4758], ["N", 0.5, 0.8333, 0.4758], ["N", 0.5, 0.3333, 0.4758], ["N", 0.6667, 0.6667, 0.4758], ["N", 0.8333, 1.0, 0.4758], ["N", 0.6667, 0.1667, 0.4758], ["N", 0.8333, 0.5, 0.4758], ["N", 0.0, 0.8333, 0.4758], ["N", 1.0, 0.3333, 0.4758], ["Ga", 0.1667, 0.6667, 0.4339], ["Ga", 0.3333, 1.0, 0.4339], ["Ga", 0.1667, 0.1667, 0.4339], ["Ga", 0.3333, 0.5, 0.4339], ["Ga", 0.5, 0.8333, 0.4339], ["Ga", 0.5, 0.3333, 0.4339], ["Ga", 0.6667, 0.6667, 0.4339], ["Ga", 0.8333, 1.0, 0.4339], ["Ga", 0.6667, 0.1667, 0.4339], ["Ga", 0.8333, 0.5, 0.4339], ["Ga", 0.0, 0.8333, 0.4339], ["Ga", 1.0, 0.3333, 0.4339], ["N", 0.0, 0.5, 0.4202], ["N", 0.1667, 0.8333, 0.4202], ["N", 0.0, 0.0, 0.4202], ["N", 0.1667, 0.3333, 0.4202], ["N", 0.3333, 0.6667, 0.4202], ["N", 0.3333, 0.1667, 0.4202], ["N", 0.5, 0.5, 0.4202], ["N", 0.6667, 0.8333, 0.4202], ["N", 0.5, 0.0, 0.4202], ["N", 0.6667, 0.3333, 0.4202], ["N", 0.8333, 0.6667, 0.4202], ["N", 0.8333, 0.1667, 0.4202], ["Ga", 0.0, 0.5, 0.3783], ["Ga", 0.1667, 0.8333, 0.3783], ["Ga", 0.0, 0.0, 0.3783], ["Ga", 0.1667, 0.3333, 0.3783], ["Ga", 0.3333, 0.6667, 0.3783], ["Ga", 0.3333, 0.1667, 0.3783], ["Ga", 0.5, 0.5, 0.3783], ["Ga", 0.6667, 0.8333, 0.3783], ["Ga", 0.5, 0.0, 0.3783], ["Ga", 0.6667, 0.3333, 0.3783], ["Ga", 0.8333, 0.6667, 0.3783], ["Ga", 0.8333, 0.1667, 0.3783], ["N", 0.1667, 0.6667, 0.3646], ["N", 0.3333, 1.0, 0.3646], ["N", 0.1667, 0.1667, 0.3646], ["N", 0.3333, 0.5, 0.3646], ["N", 0.5, 0.8333, 0.3646], ["N", 0.5, 0.3333, 0.3646], ["N", 0.6667, 0.6667, 0.3646], ["N", 0.8333, 1.0, 0.3646], ["N", 0.6667, 0.1667, 0.3646], ["N", 0.8333, 0.5, 0.3646], ["N", 0.0, 0.8333, 0.3646], ["N", 1.0, 0.3333, 0.3646], ["H", 0.3333, 1.0, 0.3428], ["H", 0.1667, 0.1667, 0.3428], ["H", 0.3333, 0.5, 0.3428], ["H", 0.5, 0.8333, 0.3428], ["H", 0.6667, 0.6667, 0.3428], ["H", 0.6667, 0.1667, 0.3428], ["H", 0.8333, 0.5, 0.3428], ["H", 0.0, 0.8333, 0.3428], ["H", 1.0, 0.3333, 0.3428], ["Ga", 0.9989, 0.4982, 0.0013], ["Ga", 0.1668, 0.831, 0.9994], ["Ga", 0.0008, 0.0007, 0.0006], ["Ga", 0.1637, 0.3279, 0.0019], ["Ga", 0.3343, 0.6583, 0.0007], ["Ga", 0.3409, 0.1685, 0.9985], ["Ga", 0.4988, 0.4922, 0.9998], ["Ga", 0.6685, 0.8312, 0.0028], ["Ga", 0.4962, 0.9898, 0.9978], ["Ga", 0.6658, 0.3308, 1.0], ["Ga", 0.833, 0.667, 0.0016], ["Ga", 0.8332, 0.1666, 0.0009], ["N", 0.1686, 0.6642, 0.013], ["N", 0.3334, 0.9967, 0.0126], ["N", 0.1699, 0.1631, 0.0132], ["N", 0.3323, 0.4923, 0.0145], ["N", 0.4991, 0.8275, 0.0143], ["N", 0.5031, 0.331, 0.0146], ["N", 0.6639, 0.6609, 0.014], ["N", 0.8345, 0.0011, 0.0145], ["N", 0.6625, 0.1605, 0.0124], ["N", 0.8319, 0.499, 0.0142], ["N", 0.0017, 0.8346, 0.0141], ["N", 0.9995, 0.3329, 0.0148], ["Ga", 0.1673, 0.6668, 0.0554], ["Ga", 0.3337, 0.9998, 0.0548], ["Ga", 0.1679, 0.166, 0.0555], ["Ga", 0.3337, 0.4992, 0.0559], ["Ga", 0.4995, 0.8331, 0.0558], ["Ga", 0.5003, 0.3329, 0.0558], ["Ga", 0.6658, 0.6651, 0.056], ["Ga", 0.8339, 0.0006, 0.0562], ["Ga", 0.6654, 0.1654, 0.055], ["Ga", 0.8327, 0.4996, 0.0559], ["Ga", 0.0009, 0.834, 0.0558], ["Ga", 0.0001, 0.3335, 0.0563], ["N", 0.0, 0.5, 0.0693], ["N", 0.1667, 0.8333, 0.0693], ["N", 0.0, 0.0, 0.0693], ["N", 0.1667, 0.3333, 0.0693], ["N", 0.3333, 0.6667, 0.0693], ["N", 0.3333, 0.1667, 0.0693], ["N", 0.5, 0.5, 0.0693], ["N", 0.6667, 0.8333, 0.0693], ["N", 0.5, 0.0, 0.0693], ["N", 0.6667, 0.3333, 0.0693], ["N", 0.8333, 0.6667, 0.0693], ["N", 0.8333, 0.1667, 0.0693], ["Ga", 0.0, 0.5, 0.1112], ["Ga", 0.1667, 0.8333, 0.1112], ["Ga", 0.0, 0.0, 0.1112], ["Ga", 0.1667, 0.3333, 0.1112], ["Ga", 0.3333, 0.6667, 0.1112], ["Ga", 0.3333, 0.1667, 0.1112], ["Ga", 0.5, 0.5, 0.1112], ["Ga", 0.6667, 0.8333, 0.1112], ["Ga", 0.5, 0.0, 0.1112], ["Ga", 0.6667, 0.3333, 0.1112], ["Ga", 0.8333, 0.6667, 0.1112], ["Ga", 0.8333, 0.1667, 0.1112], ["N", 0.1667, 0.6667, 0.1249], ["N", 0.3333, 1.0, 0.1249], ["N", 0.1667, 0.1667, 0.1249], ["N", 0.3333, 0.5, 0.1249], ["N", 0.5, 0.8333, 0.1249], ["N", 0.5, 0.3333, 0.1249], ["N", 0.6667, 0.6667, 0.1249], ["N", 0.8333, 1.0, 0.1249], ["N", 0.6667, 0.1667, 0.1249], ["N", 0.8333, 0.5, 0.1249], ["N", 0.0, 0.8333, 0.1249], ["N", 1.0, 0.3333, 0.1249], ["Ga", 0.1667, 0.6667, 0.1668], ["Ga", 0.3333, 1.0, 0.1668], ["Ga", 0.1667, 0.1667, 0.1668], ["Ga", 0.3333, 0.5, 0.1668], ["Ga", 0.5, 0.8333, 0.1668], ["Ga", 0.5, 0.3333, 0.1668], ["Ga", 0.6667, 0.6667, 0.1668], ["Ga", 0.8333, 1.0, 0.1668], ["Ga", 0.6667, 0.1667, 0.1668], ["Ga", 0.8333, 0.5, 0.1668], ["Ga", 0.0, 0.8333, 0.1668], ["Ga", 1.0, 0.3333, 0.1668], ["N", 0.0, 0.5, 0.1805], ["N", 0.1667, 0.8333, 0.1805], ["N", 0.0, 0.0, 0.1805], ["N", 0.1667, 0.3333, 0.1805], ["N", 0.3333, 0.6667, 0.1805], ["N", 0.3333, 0.1667, 0.1805], ["N", 0.5, 0.5, 0.1805], ["N", 0.6667, 0.8333, 0.1805], ["N", 0.5, 0.0, 0.1805], ["N", 0.6667, 0.3333, 0.1805], ["N", 0.8333, 0.6667, 0.1805], ["N", 0.8333, 0.1667, 0.1805], ["Ga", 0.0, 0.5, 0.2224], ["Ga", 0.1667, 0.8333, 0.2224], ["Ga", 0.0, 0.0, 0.2224], ["Ga", 0.1667, 0.3333, 0.2224], ["Ga", 0.3333, 0.6667, 0.2224], ["Ga", 0.3333, 0.1667, 0.2224], ["Ga", 0.5, 0.5, 0.2224], ["Ga", 0.6667, 0.8333, 0.2224], ["Ga", 0.5, 0.0, 0.2224], ["Ga", 0.6667, 0.3333, 0.2224], ["Ga", 0.8333, 0.6667, 0.2224], ["Ga", 0.8333, 0.1667, 0.2224], ["N", 0.1667, 0.6667, 0.2361], ["N", 0.3333, 1.0, 0.2361], ["N", 0.1667, 0.1667, 0.2361], ["N", 0.3333, 0.5, 0.2361], ["N", 0.5, 0.8333, 0.2361], ["N", 0.5, 0.3333, 0.2361], ["N", 0.6667, 0.6667, 0.2361], ["N", 0.8333, 1.0, 0.2361], ["N", 0.6667, 0.1667, 0.2361], ["N", 0.8333, 0.5, 0.2361], ["N", 0.0, 0.8333, 0.2361], ["N", 1.0, 0.3333, 0.2361], ["H", 0.3333, 1.0, 0.258], ["H", 0.1667, 0.1667, 0.258], ["H", 0.3333, 0.5, 0.258], ["H", 0.5, 0.8333, 0.258], ["H", 0.6667, 0.6667, 0.258], ["H", 0.6667, 0.1667, 0.258], ["H", 0.8333, 0.5, 0.258], ["H", 0.0, 0.8333, 0.258], ["H", 1.0, 0.3333, 0.258], ["O", 0.1872, 0.8108, 0.8422], ["Sm", 0.2087, 0.7341, 0.6775], ["Al", 0.8229, 0.4744, 0.6522], ["O", 0.3639, 0.4551, 0.6836], ["Al", 0.5553, 0.8539, 0.6595], ["Al", 0.9986, 0.1786, 0.9449], ["O", 0.4941, 0.5242, 0.6364], ["O", 0.191, 0.417, 0.6349], ["O", 0.4431, 0.0666, 0.8538], ["Al", 0.8307, 0.8446, 0.9464], ["Sm", 0.5776, 0.4403, 0.8654], ["O", 0.5651, 0.7167, 0.7504], ["O", 0.6754, 0.8291, 0.9628], ["O", 0.8922, 0.1866, 0.6426], ["O", 0.4925, 0.204, 0.911], ["O", 0.6378, 0.052, 0.8861], ["O", 0.2777, 0.4534, 0.801], ["O", 0.5104, 0.9765, 0.6418], ["O", 0.3669, 0.6332, 0.962], ["Al", 0.9899, 0.6663, 0.9473], ["Al", 0.5352, 0.3397, 0.9384], ["O", 0.4161, 0.4941, 0.8529], ["Sm", 0.0232, 0.4633, 0.7274], ["Al", 0.2858, 0.2665, 0.6799], ["O", 0.1453, 0.8131, 0.9596], ["O", 0.1694, 0.8762, 0.7421], ["O", 0.165, 0.8337, 0.6403], ["Sm", 0.2622, 0.6715, 0.8241], ["Sm", 0.6141, 0.9843, 0.832], ["O", 0.5002, 0.3621, 0.815], ["Sm", 0.0402, 0.1616, 0.7236], ["O", 0.7936, 0.4845, 0.6887], ["O", 0.1675, 0.6903, 0.7822], ["O", 0.9578, 0.1401, 0.9088], ["Al", 0.4924, 0.861, 0.8881], ["O", 0.8691, 0.0065, 0.7507], ["Al", 0.2479, 0.3554, 0.7693], ["O", 0.5314, 0.7763, 0.9132], ["O", 0.8424, 0.3106, 0.9097], ["O", 0.859, 0.7072, 0.9621], ["Al", 0.2691, 0.0191, 0.7214], ["O", 0.2043, 0.1172, 0.7047], ["Sm", 0.367, 0.874, 0.7601], ["Sm", 0.7184, 0.8573, 0.7179], ["Al", 0.7939, 0.6409, 0.9031], ["O", 0.3064, 0.9839, 0.7951], ["O", 0.997, 0.806, 0.7891], ["Al", 0.7145, 0.1193, 0.7114], ["O", 0.9684, 0.5045, 0.9617], ["O", 0.3146, 0.9658, 0.6893], ["O", 0.8011, 0.6175, 0.6408], ["O", 0.9064, 0.288, 0.8587], ["O", 0.7231, 0.9162, 0.7975], ["O", 0.4727, 0.3106, 0.6938], ["O", 0.4707, 0.449, 0.9609], ["Sm", 0.9798, 0.0044, 0.7905], ["Al", 0.5446, 0.2625, 0.7238], ["O", 0.3831, 0.1797, 0.9604], ["Al", 0.5757, 0.7627, 0.7867], ["O", 0.6376, 0.1121, 0.7937], ["O", 0.0681, 0.9731, 0.8313], ["O", 0.3525, 0.8835, 0.8983], ["Al", 0.2824, 0.9346, 0.8689], ["Al", 0.3259, 0.4615, 0.9466], ["O", 0.6792, 0.3378, 0.9597], ["O", 0.4158, 0.4321, 0.7525], ["O", 0.0255, 0.7517, 0.6908], ["Al", 0.8327, 0.3409, 0.9453], ["Sm", 0.9095, 0.4775, 0.8732], ["O", 0.1662, 0.3999, 0.7415], ["O", 0.888, 0.2434, 0.719], ["Al", 0.433, 0.4768, 0.8164], ["O", 0.79, 0.605, 0.8664], ["Al", 0.8312, 0.1618, 0.8873], ["O", 0.695, 0.9987, 0.6835], ["Al", 0.0436, 0.3504, 0.6592], ["Al", 0.0581, 0.736, 0.7636], ["O", 0.9645, 0.4607, 0.6393], ["Al", 0.5084, 0.7987, 0.9479], ["Sm", 0.6335, 0.5459, 0.7622], ["O", 0.6802, 0.3199, 0.8638], ["O", 0.969, 0.0124, 0.9605], ["Sm", 0.0085, 0.0014, 0.874], ["O", 0.9102, 0.9661, 0.6904], ["O", 0.8459, 0.8176, 0.9106], ["O", 0.6427, 0.0093, 0.7419], ["O", 0.62, 0.1942, 0.7008], ["O", 0.5372, 0.7228, 0.6864], ["O", 0.9317, 0.5984, 0.7425], ["O", 0.1012, 0.2104, 0.8509], ["Al", 0.8786, 0.6362, 0.7096], ["O", 0.9375, 0.6171, 0.9127], ["O", 0.1883, 0.9881, 0.8921], ["Sm", 0.4905, 0.1905, 0.7906], ["O", 0.1305, 0.5432, 0.8591], ["O", 0.4485, 0.8034, 0.7956], ["O", 0.1564, 0.3213, 0.9617], ["O", 0.1092, 0.2496, 0.6786], ["O", 0.4706, 0.9316, 0.9599], ["O", 0.6341, 0.4893, 0.9139], ["Sm", 0.0912, 0.9489, 0.668], ["Al", 0.8507, 0.0157, 0.658], ["O", 0.294, 0.4151, 0.9121], ["O", 0.3715, 0.6988, 0.6433], ["Sm", 0.3771, 0.5783, 0.7228], ["O", 0.8659, 0.2091, 0.9616], ["O", 0.66, 0.3309, 0.6402], ["O", 0.8253, 0.0346, 0.8556], ["O", 0.5824, 0.6238, 0.802], ["O", 0.9137, 0.1713, 0.7987], ["O", 0.1537, 0.1731, 0.7669], ["Sm", 0.611, 0.5353, 0.675], ["Al", 0.9477, 0.1914, 0.8355], ["O", 0.1037, 0.4963, 0.6849], ["Sm", 0.3148, 0.997, 0.9316], ["Al", 0.7558, 0.0652, 0.7747], ["Al", 0.1457, 0.8879, 0.8138], ["O", 0.976, 0.9921, 0.637], ["O", 0.2833, 0.7078, 0.7229], ["Sm", 0.212, 0.4091, 0.8719], ["Sm", 0.4862, 0.1397, 0.6636], ["Al", 0.3533, 0.5326, 0.6514], ["O", 0.4569, 0.8011, 0.853], ["Al", 0.565, 0.1657, 0.8809], ["O", 0.6314, 0.3557, 0.7542], ["O", 0.3086, 0.1772, 0.6465], ["O", 0.4179, 0.111, 0.7426], ["O", 0.7313, 0.6551, 0.7169], ["O", 0.6973, 0.872, 0.6386]]}, "structure_after_r2scan": {"lattice_angstrom": [[9.567, 5.524, 0.0], [-9.567, 5.524, 0.0], [0.0, 0.0, 46.704]], "sites_fractional": [["Ga", 0.0014, 0.4973, 0.5996], ["Ga", 0.1689, 0.8342, 0.6021], ["Ga", 0.9963, 0.9999, 0.5987], ["Ga", 0.1716, 0.3416, 0.5974], ["Ga", 0.3374, 0.672, 0.5998], ["Ga", 0.3285, 0.1715, 0.6046], ["Ga", 0.5051, 0.507, 0.5974], ["Ga", 0.6724, 0.8374, 0.5999], ["Ga", 0.5011, 0.9965, 0.6008], ["Ga", 0.6652, 0.3337, 0.6009], ["Ga", 0.8353, 0.666, 0.6022], ["Ga", 0.8424, 0.1721, 0.6024], ["N", 0.168, 0.6671, 0.5874], ["N", 0.3364, 0.007, 0.5889], ["N", 0.1676, 0.1698, 0.5876], ["N", 0.3388, 0.5075, 0.5846], ["N", 0.5038, 0.8347, 0.5861], ["N", 0.4973, 0.3325, 0.5879], ["N", 0.6749, 0.6728, 0.5864], ["N", 0.833, 0.0053, 0.5857], ["N", 0.6702, 0.1675, 0.5889], ["N", 0.8334, 0.4988, 0.5868], ["N", 0.0015, 0.8325, 0.5873], ["N", 0.0014, 0.3335, 0.5854], ["Ga", 0.1668, 0.6669, 0.5455], ["Ga", 0.3336, 0.0015, 0.5464], ["Ga", 0.1676, 0.1669, 0.5454], ["Ga", 0.3341, 0.5016, 0.544], ["Ga", 0.5007, 0.8335, 0.5449], ["Ga", 0.499, 0.3319, 0.5457], ["Ga", 0.669, 0.6685, 0.545], ["Ga", 0.8329, 0.0012, 0.5448], ["Ga", 0.6678, 0.1667, 0.5462], ["Ga", 0.8331, 0.5002, 0.5454], ["Ga", 0.9998, 0.8321, 0.5457], ["Ga", 0.9991, 0.3327, 0.5445], ["N", 0.0, 0.5, 0.5314], ["N", 0.1667, 0.8333, 0.5314], ["N", 0.0, 0.0, 0.5314], ["N", 0.1667, 0.3333, 0.5314], ["N", 0.3333, 0.6667, 0.5314], ["N", 0.3333, 0.1667, 0.5314], ["N", 0.5, 0.5, 0.5314], ["N", 0.6667, 0.8333, 0.5314], ["N", 0.5, 0.0, 0.5314], ["N", 0.6667, 0.3333, 0.5314], ["N", 0.8333, 0.6667, 0.5314], ["N", 0.8333, 0.1667, 0.5314], ["Ga", 0.0, 0.5, 0.4895], ["Ga", 0.1667, 0.8333, 0.4895], ["Ga", 0.0, 0.0, 0.4895], ["Ga", 0.1667, 0.3333, 0.4895], ["Ga", 0.3333, 0.6667, 0.4895], ["Ga", 0.3333, 0.1667, 0.4895], ["Ga", 0.5, 0.5, 0.4895], ["Ga", 0.6667, 0.8333, 0.4895], ["Ga", 0.5, 0.0, 0.4895], ["Ga", 0.6667, 0.3333, 0.4895], ["Ga", 0.8333, 0.6667, 0.4895], ["Ga", 0.8333, 0.1667, 0.4895], ["N", 0.1667, 0.6667, 0.4758], ["N", 0.3333, 1.0, 0.4758], ["N", 0.1667, 0.1667, 0.4758], ["N", 0.3333, 0.5, 0.4758], ["N", 0.5, 0.8333, 0.4758], ["N", 0.5, 0.3333, 0.4758], ["N", 0.6667, 0.6667, 0.4758], ["N", 0.8333, 1.0, 0.4758], ["N", 0.6667, 0.1667, 0.4758], ["N", 0.8333, 0.5, 0.4758], ["N", 0.0, 0.8333, 0.4758], ["N", 1.0, 0.3333, 0.4758], ["Ga", 0.1667, 0.6667, 0.4339], ["Ga", 0.3333, 1.0, 0.4339], ["Ga", 0.1667, 0.1667, 0.4339], ["Ga", 0.3333, 0.5, 0.4339], ["Ga", 0.5, 0.8333, 0.4339], ["Ga", 0.5, 0.3333, 0.4339], ["Ga", 0.6667, 0.6667, 0.4339], ["Ga", 0.8333, 1.0, 0.4339], ["Ga", 0.6667, 0.1667, 0.4339], ["Ga", 0.8333, 0.5, 0.4339], ["Ga", 0.0, 0.8333, 0.4339], ["Ga", 1.0, 0.3333, 0.4339], ["N", 0.0, 0.5, 0.4202], ["N", 0.1667, 0.8333, 0.4202], ["N", 0.0, 0.0, 0.4202], ["N", 0.1667, 0.3333, 0.4202], ["N", 0.3333, 0.6667, 0.4202], ["N", 0.3333, 0.1667, 0.4202], ["N", 0.5, 0.5, 0.4202], ["N", 0.6667, 0.8333, 0.4202], ["N", 0.5, 0.0, 0.4202], ["N", 0.6667, 0.3333, 0.4202], ["N", 0.8333, 0.6667, 0.4202], ["N", 0.8333, 0.1667, 0.4202], ["Ga", 0.0, 0.5, 0.3783], ["Ga", 0.1667, 0.8333, 0.3783], ["Ga", 0.0, 0.0, 0.3783], ["Ga", 0.1667, 0.3333, 0.3783], ["Ga", 0.3333, 0.6667, 0.3783], ["Ga", 0.3333, 0.1667, 0.3783], ["Ga", 0.5, 0.5, 0.3783], ["Ga", 0.6667, 0.8333, 0.3783], ["Ga", 0.5, 0.0, 0.3783], ["Ga", 0.6667, 0.3333, 0.3783], ["Ga", 0.8333, 0.6667, 0.3783], ["Ga", 0.8333, 0.1667, 0.3783], ["N", 0.1667, 0.6667, 0.3646], ["N", 0.3333, 1.0, 0.3646], ["N", 0.1667, 0.1667, 0.3646], ["N", 0.3333, 0.5, 0.3646], ["N", 0.5, 0.8333, 0.3646], ["N", 0.5, 0.3333, 0.3646], ["N", 0.6667, 0.6667, 0.3646], ["N", 0.8333, 1.0, 0.3646], ["N", 0.6667, 0.1667, 0.3646], ["N", 0.8333, 0.5, 0.3646], ["N", 0.0, 0.8333, 0.3646], ["N", 1.0, 0.3333, 0.3646], ["H", 0.3333, 1.0, 0.3428], ["H", 0.1667, 0.1667, 0.3428], ["H", 0.3333, 0.5, 0.3428], ["H", 0.5, 0.8333, 0.3428], ["H", 0.6667, 0.6667, 0.3428], ["H", 0.6667, 0.1667, 0.3428], ["H", 0.8333, 0.5, 0.3428], ["H", 0.0, 0.8333, 0.3428], ["H", 1.0, 0.3333, 0.3428], ["Ga", 0.9998, 0.4994, 0.001], ["Ga", 0.1674, 0.8323, 0.0], ["Ga", 0.0025, 0.0032, 0.0011], ["Ga", 0.1667, 0.3317, 0.0008], ["Ga", 0.3355, 0.6594, 0.0], ["Ga", 0.3429, 0.1716, 0.9991], ["Ga", 0.501, 0.4947, 0.0008], ["Ga", 0.6692, 0.8329, 0.0038], ["Ga", 0.4973, 0.9912, 0.9983], ["Ga", 0.6668, 0.332, 0.0002], ["Ga", 0.834, 0.6686, 0.0022], ["Ga", 0.834, 0.1678, 0.0007], ["N", 0.1699, 0.6649, 0.013], ["N", 0.3343, 0.9986, 0.0128], ["N", 0.1713, 0.1668, 0.0131], ["N", 0.3333, 0.4944, 0.0145], ["N", 0.4989, 0.8276, 0.0146], ["N", 0.5053, 0.3331, 0.0152], ["N", 0.6658, 0.6632, 0.0147], ["N", 0.8362, 0.0034, 0.0148], ["N", 0.6642, 0.1619, 0.0127], ["N", 0.8335, 0.5006, 0.0144], ["N", 0.0027, 0.8369, 0.0145], ["N", 0.0015, 0.3344, 0.0143], ["Ga", 0.1675, 0.6666, 0.0553], ["Ga", 0.3337, 0.0001, 0.0548], ["Ga", 0.168, 0.1668, 0.0553], ["Ga", 0.3334, 0.4994, 0.0559], ["Ga", 0.4991, 0.8329, 0.0559], ["Ga", 0.5007, 0.3332, 0.0561], ["Ga", 0.666, 0.6653, 0.0563], ["Ga", 0.8342, 0.0012, 0.0563], ["Ga", 0.6656, 0.1655, 0.055], ["Ga", 0.8328, 0.4997, 0.0559], ["Ga", 0.0009, 0.8343, 0.056], ["Ga", 0.0005, 0.3337, 0.0559], ["N", 0.0, 0.5, 0.0693], ["N", 0.1667, 0.8333, 0.0693], ["N", 0.0, 0.0, 0.0693], ["N", 0.1667, 0.3333, 0.0693], ["N", 0.3333, 0.6667, 0.0693], ["N", 0.3333, 0.1667, 0.0693], ["N", 0.5, 0.5, 0.0693], ["N", 0.6667, 0.8333, 0.0693], ["N", 0.5, 0.0, 0.0693], ["N", 0.6667, 0.3333, 0.0693], ["N", 0.8333, 0.6667, 0.0693], ["N", 0.8333, 0.1667, 0.0693], ["Ga", 0.0, 0.5, 0.1112], ["Ga", 0.1667, 0.8333, 0.1112], ["Ga", 0.0, 0.0, 0.1112], ["Ga", 0.1667, 0.3333, 0.1112], ["Ga", 0.3333, 0.6667, 0.1112], ["Ga", 0.3333, 0.1667, 0.1112], ["Ga", 0.5, 0.5, 0.1112], ["Ga", 0.6667, 0.8333, 0.1112], ["Ga", 0.5, 0.0, 0.1112], ["Ga", 0.6667, 0.3333, 0.1112], ["Ga", 0.8333, 0.6667, 0.1112], ["Ga", 0.8333, 0.1667, 0.1112], ["N", 0.1667, 0.6667, 0.1249], ["N", 0.3333, 1.0, 0.1249], ["N", 0.1667, 0.1667, 0.1249], ["N", 0.3333, 0.5, 0.1249], ["N", 0.5, 0.8333, 0.1249], ["N", 0.5, 0.3333, 0.1249], ["N", 0.6667, 0.6667, 0.1249], ["N", 0.8333, 1.0, 0.1249], ["N", 0.6667, 0.1667, 0.1249], ["N", 0.8333, 0.5, 0.1249], ["N", 0.0, 0.8333, 0.1249], ["N", 1.0, 0.3333, 0.1249], ["Ga", 0.1667, 0.6667, 0.1668], ["Ga", 0.3333, 1.0, 0.1668], ["Ga", 0.1667, 0.1667, 0.1668], ["Ga", 0.3333, 0.5, 0.1668], ["Ga", 0.5, 0.8333, 0.1668], ["Ga", 0.5, 0.3333, 0.1668], ["Ga", 0.6667, 0.6667, 0.1668], ["Ga", 0.8333, 1.0, 0.1668], ["Ga", 0.6667, 0.1667, 0.1668], ["Ga", 0.8333, 0.5, 0.1668], ["Ga", 0.0, 0.8333, 0.1668], ["Ga", 1.0, 0.3333, 0.1668], ["N", 0.0, 0.5, 0.1805], ["N", 0.1667, 0.8333, 0.1805], ["N", 0.0, 0.0, 0.1805], ["N", 0.1667, 0.3333, 0.1805], ["N", 0.3333, 0.6667, 0.1805], ["N", 0.3333, 0.1667, 0.1805], ["N", 0.5, 0.5, 0.1805], ["N", 0.6667, 0.8333, 0.1805], ["N", 0.5, 0.0, 0.1805], ["N", 0.6667, 0.3333, 0.1805], ["N", 0.8333, 0.6667, 0.1805], ["N", 0.8333, 0.1667, 0.1805], ["Ga", 0.0, 0.5, 0.2224], ["Ga", 0.1667, 0.8333, 0.2224], ["Ga", 0.0, 0.0, 0.2224], ["Ga", 0.1667, 0.3333, 0.2224], ["Ga", 0.3333, 0.6667, 0.2224], ["Ga", 0.3333, 0.1667, 0.2224], ["Ga", 0.5, 0.5, 0.2224], ["Ga", 0.6667, 0.8333, 0.2224], ["Ga", 0.5, 0.0, 0.2224], ["Ga", 0.6667, 0.3333, 0.2224], ["Ga", 0.8333, 0.6667, 0.2224], ["Ga", 0.8333, 0.1667, 0.2224], ["N", 0.1667, 0.6667, 0.2361], ["N", 0.3333, 1.0, 0.2361], ["N", 0.1667, 0.1667, 0.2361], ["N", 0.3333, 0.5, 0.2361], ["N", 0.5, 0.8333, 0.2361], ["N", 0.5, 0.3333, 0.2361], ["N", 0.6667, 0.6667, 0.2361], ["N", 0.8333, 1.0, 0.2361], ["N", 0.6667, 0.1667, 0.2361], ["N", 0.8333, 0.5, 0.2361], ["N", 0.0, 0.8333, 0.2361], ["N", 1.0, 0.3333, 0.2361], ["H", 0.3333, 1.0, 0.258], ["H", 0.1667, 0.1667, 0.258], ["H", 0.3333, 0.5, 0.258], ["H", 0.5, 0.8333, 0.258], ["H", 0.6667, 0.6667, 0.258], ["H", 0.6667, 0.1667, 0.258], ["H", 0.8333, 0.5, 0.258], ["H", 0.0, 0.8333, 0.258], ["H", 1.0, 0.3333, 0.258], ["O", 0.1968, 0.7912, 0.8484], ["Sm", 0.2254, 0.7302, 0.6795], ["Al", 0.8366, 0.4762, 0.6522], ["O", 0.3669, 0.4516, 0.6826], ["Al", 0.5435, 0.8559, 0.6589], ["Al", 0.0015, 0.183, 0.9449], ["O", 0.4968, 0.5301, 0.6356], ["O", 0.1915, 0.4061, 0.6344], ["O", 0.4468, 0.0679, 0.8544], ["Al", 0.8314, 0.8487, 0.9482], ["Sm", 0.5527, 0.4526, 0.8701], ["O", 0.5584, 0.701, 0.7525], ["O", 0.6776, 0.8335, 0.9643], ["O", 0.89, 0.1828, 0.642], ["O", 0.4907, 0.2145, 0.9109], ["O", 0.6404, 0.0649, 0.888], ["O", 0.254, 0.4313, 0.8011], ["O", 0.4973, 0.9685, 0.6401], ["O", 0.3693, 0.6341, 0.9611], ["Al", 0.989, 0.6674, 0.948], ["Al", 0.5351, 0.3437, 0.9396], ["O", 0.3762, 0.4998, 0.8521], ["Sm", 0.0146, 0.4603, 0.7272], ["Al", 0.28, 0.2588, 0.6806], ["O", 0.1432, 0.8122, 0.9607], ["O", 0.1457, 0.872, 0.7469], ["O", 0.1738, 0.8327, 0.6406], ["Sm", 0.2723, 0.6394, 0.833], ["Sm", 0.6103, 0.9842, 0.8323], ["O", 0.4584, 0.3352, 0.8254], ["Sm", 0.0276, 0.1481, 0.7242], ["O", 0.8081, 0.4757, 0.6887], ["O", 0.1146, 0.699, 0.7934], ["O", 0.9736, 0.1616, 0.9082], ["Al", 0.5053, 0.8744, 0.8907], ["O", 0.8483, 0.9949, 0.7513], ["Al", 0.2374, 0.3347, 0.7699], ["O", 0.5483, 0.7889, 0.9147], ["O", 0.8418, 0.3144, 0.9096], ["O", 0.8595, 0.7101, 0.963], ["Al", 0.2523, 0.0087, 0.7248], ["O", 0.196, 0.1044, 0.7045], ["Sm", 0.3633, 0.8725, 0.7625], ["Sm", 0.6979, 0.8461, 0.7172], ["Al", 0.7926, 0.6464, 0.9056], ["O", 0.3, 0.9699, 0.7994], ["O", 0.8951, 0.7562, 0.781], ["Al", 0.7036, 0.1152, 0.712], ["O", 0.9675, 0.5047, 0.9616], ["O", 0.3164, 0.9558, 0.695], ["O", 0.8174, 0.6206, 0.6407], ["O", 0.9047, 0.2828, 0.8576], ["O", 0.704, 0.8965, 0.798], ["O", 0.4576, 0.2966, 0.6967], ["O", 0.4782, 0.4562, 0.9624], ["Sm", 0.9649, 0.981, 0.792], ["Al", 0.527, 0.2563, 0.7287], ["O", 0.3859, 0.1897, 0.9613], ["Al", 0.5581, 0.7393, 0.7889], ["O", 0.6079, 0.0848, 0.7909], ["O", 0.0388, 0.8992, 0.8298], ["O", 0.362, 0.8914, 0.9003], ["Al", 0.2904, 0.9344, 0.8702], ["Al", 0.3384, 0.4646, 0.9453], ["O", 0.6789, 0.3352, 0.9602], ["O", 0.4078, 0.4132, 0.7554], ["O", 0.0277, 0.741, 0.6923], ["Al", 0.8318, 0.3412, 0.9453], ["Sm", 0.9075, 0.4861, 0.8726], ["O", 0.1519, 0.379, 0.7428], ["O", 0.8782, 0.2331, 0.7175], ["Al", 0.4063, 0.4553, 0.8175], ["O", 0.7801, 0.6257, 0.8687], ["Al", 0.8314, 0.1649, 0.8876], ["O", 0.6868, 0.0052, 0.6817], ["Al", 0.0456, 0.3416, 0.6588], ["Al", 0.0206, 0.7269, 0.7658], ["O", 0.9709, 0.4557, 0.6384], ["Al", 0.5118, 0.8031, 0.9489], ["Sm", 0.6687, 0.564, 0.7645], ["O", 0.6739, 0.3349, 0.8642], ["O", 0.9721, 0.018, 0.9609], ["Sm", 0.9821, 0.9537, 0.8704], ["O", 0.8944, 0.9559, 0.6896], ["O", 0.8455, 0.8229, 0.9127], ["O", 0.6249, 0.9957, 0.7408], ["O", 0.6123, 0.1979, 0.7055], ["O", 0.4792, 0.7439, 0.6894], ["O", 0.9116, 0.5867, 0.7431], ["O", 0.0828, 0.1711, 0.8453], ["Al", 0.8738, 0.6289, 0.7091], ["O", 0.9413, 0.6289, 0.9131], ["O", 0.1881, 0.9878, 0.8906], ["Sm", 0.4739, 0.1869, 0.7954], ["O", 0.1295, 0.5225, 0.8696], ["O", 0.4265, 0.7748, 0.7974], ["O", 0.1626, 0.328, 0.9601], ["O", 0.1066, 0.2381, 0.6777], ["O", 0.4734, 0.9341, 0.9608], ["O", 0.642, 0.4971, 0.9178], ["Sm", 0.0807, 0.9362, 0.6683], ["Al", 0.8406, 0.0111, 0.6579], ["O", 0.3345, 0.4073, 0.9114], ["O", 0.3667, 0.6897, 0.6402], ["Sm", 0.3612, 0.5593, 0.7252], ["O", 0.8672, 0.2102, 0.9614], ["O", 0.6621, 0.3388, 0.6413], ["O", 0.8158, 0.0265, 0.858], ["O", 0.5627, 0.5994, 0.8048], ["O", 0.8822, 0.152, 0.7995], ["O", 0.1428, 0.1527, 0.768], ["Sm", 0.6067, 0.5023, 0.6731], ["Al", 0.9328, 0.1744, 0.8351], ["O", 0.1137, 0.4871, 0.6844], ["Sm", 0.3064, 0.0027, 0.9318], ["Al", 0.7362, 0.0437, 0.774], ["Al", 0.1506, 0.8425, 0.8168], ["O", 0.9623, 0.9819, 0.6364], ["O", 0.2422, 0.675, 0.7307], ["Sm", 0.178, 0.3577, 0.8766], ["Sm", 0.4821, 0.1297, 0.6665], ["Al", 0.3499, 0.5275, 0.6509], ["O", 0.4661, 0.8014, 0.8569], ["Al", 0.5665, 0.1779, 0.881], ["O", 0.6238, 0.3506, 0.7583], ["O", 0.3127, 0.1777, 0.6464], ["O", 0.3987, 0.1056, 0.7465], ["O", 0.7202, 0.6419, 0.713], ["O", 0.6848, 0.864, 0.6394]]}, "definitions": "The barrier for holes is the channel's valence edge less the insulator's, and that for electrons is the insulator's conduction edge less the channel's. By our own rule, the glass's valence edge passes over one filled level for every 20 anions, which in oxides usually puts it 0.2 to 0.7 eV under the highest, and with nitrogen can put it further. Its conduction edge passes over up to as many empty levels that are spread over fewer than ten atoms.", "run_times": ["r²SCAN and HSE06 on the channel's crystal in our DFT code (4 atoms): 11 s on 16 vCPUs (Intel Xeon).", "melt, quench and vibrations of the glass with PET-MAD, 6 runs (110 atoms): 822 to 924 s each on 4 vCPUs (Intel Xeon).", "r²SCAN relaxation of the glass in our DFT code, 6 runs (110 atoms): 108 to 467 s each on 16 vCPUs (AMD EPYC, Intel Xeon).", "levels of the glass in our DFT code, once with HSE06 and twice with dielectric-dependent PBE0, 6 runs (110 atoms): 284 to 416 s each on 16 vCPUs (Intel Xeon).", "melt and quench of the insulator on the channel with PET-MAD, 10 runs (297 atoms): 1,193 to 1,898 s each on 16 vCPUs (AMD EPYC).", "r²SCAN relaxation of the stack in our DFT code, 10 runs (387 atoms): 485 to 856 s each on 16 vCPUs (AMD EPYC, Intel Xeon)."]}